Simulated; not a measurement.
{"formula": "Cu3Si", "space_group": "Fm-3m", "property": "Bader charges", "method": {"name": "r²SCAN, with Bader's analysis of the density", "program": "our DFT code", "known_error": "In our tests on over 100 crystals, our DFT code's and VASP's mean charges of an element differed by 0.01 e in the median, and by about 0.3 e at most, in perchlorates, where our DFT code's match a calculation with all the electrons."}, "notes": ["Sites are numbered by element in the order of the structure's list, and are given only where an element's atoms differ by 0.05 e or more.", "A Bader charge is not an oxidation state: in a salt it's usually smaller, and in an alloy it also counts how the atoms share the space.", "Our own script averages the atoms' charges, and gives any maximum of the density on a bond between two like atoms of a non-metal or metalloid to those atoms.", "Electrons between the atoms, as in an electride, count as an atom's unless the density has a maximum there."], "caution": "The crystal's structure or ground state is in some doubt; see the notes after the results.", "structure": {"cell": {"a": 5.718}, "sites": [["Cu", "4a", 0, 0, 0], ["Cu", "8c", 0.25, 0.25, 0.25], ["Si", "4b", 0.5, 0.5, 0.5]], "relaxed_in": "r²SCAN", "starting_structure": "a calculated one from the Alexandria database"}, "values": {"mean_charges_e": {"Cu": 0.0, "Si": 0.01}, "charges_of_unlike_sites_e": {"Cu1": 0.1, "Cu2": -0.05}, "mean_basin_volumes_Å3": {"Cu": 11.1, "Si": 13.5}}, "ground_state": {"method": "r²SCAN", "program": "our DFT code", "energy_above_hull_meV_per_atom": 69, "magnetic_order": "none"}, "notes_on_the_results": {"notes": ["The remaining notes are on the crystal's structure and ground state.", "Another structure of this formula, one built by analogy in space group Pmmn, lies 57 meV per atom below the crystal."]}, "run_times": {"this_property": ["Our DFT code, r²SCAN single point with Bader charges (4 atoms, 17×17×17 k-mesh): 9 s on 4 vCPUs (AMD EPYC)."]}}